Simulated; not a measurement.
{"material": "amorphous Co₇₆P₁₇Zr₇", "nominal_atomic_percent": {"Co": 76.0, "P": 17.0, "Zr": 7.0}, "how_its_cells_were_made": "The learned potential PET-OMat-S 1.0 cooled 4 melts of about 100 atoms (starting temperature 1600 to 1800 K) at 17 to 20 K/ps, with its pressure corrected to DFT's, to 45% of their starting temperature, and then to 300 K in a few ps. VASP, in r²SCAN at one k-point, with collinear spin from a ferromagnetic start, then relaxed each glass's atoms and volume at 0 K. So fast a quench leaves more disorder than a real glass has, and the composition may really crystallise or unmix.", "cell": "Number 2 of 3. One cell's values scatter about the glass's.", "atoms_in_the_cell": {"Co": 77, "P": 17, "Zr": 7}, "structure": {"method": "A learned potential's quench, relaxed in r²SCAN by VASP.", "cubic_cell_side_angstrom": 10.569, "positions_angstrom": {"Co": [[2.02, 7.81, 10.35], [10.54, 2.46, 7.82], [9.61, 1.14, 10.41], [9.94, 5.19, 0.67], [3.39, 9.37, 3.91], [0.7, 8.33, 6.15], [8.97, 8.83, 7.42], [10.04, 5.08, 3.38], [3.45, 5.75, 8.75], [5.61, 8.55, 3.31], [9.15, 9.27, 9.9], [10.21, 4.83, 8.56], [7.56, 2.34, 3.81], [5.01, 8.84, 6.02], [8.95, 2.39, 6.18], [5.43, 6.17, 2.49], [5.23, 6.79, 4.76], [8.3, 4.3, 4.86], [3.0, 9.77, 9.41], [3.04, 2.87, 5.84], [0.87, 10.12, 4.33], [4.37, 3.4, 7.98], [10.42, 0.15, 6.62], [10.09, 7.12, 9.18], [10.06, 2.73, 1.94], [1.84, 3.92, 8.03], [6.1, 3.14, 10.22], [5.96, 4.46, 4.26], [3.85, 8.75, 1.51], [5.19, 6.92, 7.62], [1.28, 6.34, 7.6], [3.17, 7.16, 5.78], [7.17, 10.54, 3.5], [8.13, 4.74, 9.74], [2.95, 8.03, 7.88], [7.16, 1.29, 1.34], [5.09, 9.65, 8.19], [3.01, 0.45, 0.78], [4.76, 1.2, 6.67], [6.01, 6.01, 10.01], [0.15, 4.24, 6.06], [0.45, 3.22, 10.19], [5.23, 2.92, 2.25], [3.63, 6.37, 0.67], [8.2, 7.0, 0.15], [5.34, 9.96, 0.15], [6.24, 4.7, 8.11], [1.41, 5.6, 10.03], [8.45, 4.37, 7.27], [6.07, 7.79, 1.02], [0.89, 1.92, 5.52], [9.39, 0.92, 4.39], [7.09, 0.33, 9.28], [10.41, 7.8, 0.88], [4.88, 0.28, 2.52], [1.57, 3.85, 3.91], [4.49, 1.17, 9.19], [1.62, 9.04, 2.11], [7.51, 8.42, 4.92], [3.21, 4.6, 2.22], [5.37, 2.04, 4.44], [7.87, 8.38, 2.42], [1.29, 6.43, 2.2], [6.85, 5.83, 6.07], [7.6, 6.35, 3.79], [8.22, 2.45, 8.61], [1.16, 6.12, 4.75], [6.52, 3.16, 6.24], [10.12, 7.86, 3.67], [6.87, 8.48, 9.23], [4.58, 4.98, 6.26], [7.88, 6.54, 8.31], [0.85, 9.86, 0.07], [1.24, 0.89, 8.95], [4.48, 7.9, 9.72], [0.77, 8.96, 8.41], [3.39, 7.0, 3.13]], "P": [[2.35, 4.98, 6.13], [7.49, 9.7, 0.72], [3.92, 3.67, 3.99], [1.72, 8.09, 4.18], [1.17, 4.24, 1.62], [9.1, 6.6, 2.18], [1.03, 1.39, 0.84], [4.97, 1.47, 0.7], [5.03, 4.64, 0.9], [4.98, 10.55, 4.73], [6.16, 2.07, 8.15], [9.26, 0.4, 8.4], [10.02, 2.99, 4.17], [6.93, 8.1, 6.97], [2.8, 1.88, 7.85], [8.43, 2.83, 0.24], [9.43, 9.4, 5.1]], "Zr": [[7.51, 4.43, 1.98], [3.03, 3.21, 10.41], [9.69, 10.32, 2.17], [9.4, 6.58, 6.06], [2.47, 1.34, 3.26], [2.57, 10.28, 6.4], [7.31, 0.29, 6.37]]}}, "density": {"method": "The volume that VASP's r²SCAN gave after the learned potential's quench.", "known_error": "Against 31 measured amorphous metals it was 3% high on average, and its root-mean-square error in a change was 9%.", "g_per_cm3": 8.02}}